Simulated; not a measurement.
{"formula": "Tl2Cr2TeSe6", "space_group": "C2/m", "property": "band gap", "method": {"name": "HSE06, without phonons or spin–orbit coupling", "program": "dft", "known_error": "In our tests on 44 magnetic insulators of 3d metals, HSE06 missed the measured gap, mostly an edge of absorption, by 0.7 eV on average, and was usually too wide."}, "notes": ["The least direct gap is taken within one spin.", "Spin–orbit coupling, which is left out, may narrow or close this gap.", "In our tests on 202 insulators with thallium, it took 0.15 eV off the gap in the median, and up to 1.0.", "HSE06's band edges were sought on its k-mesh, at points where the ground state's bands lie at or near their edges, and where its own levels pointed to a narrower gap. So a place that symmetry doesn't fix is usually taken from those bands, and is only rough.", "HSE06 can open a false gap in a magnetic chalcogenide, pnictide or intermetallic compound of V, Cr, Fe, Co or Ni that is really a metal, or make a real gap far too wide: in one of our tests three times the measured one.", "HSE06 with spin–orbit coupling isn't set up here for magnets.", "Coordinates of k are in the reciprocal axes of the conventional cell.", "The remaining notes are on the crystal's structure and ground state.", "The ground state's two gaps alone don't show whether spin–orbit coupling has inverted the bands.", "r²SCAN+rVV10 can choose the wrong magnetic order, or give one to a crystal that really has none."], "caution": "The crystal's structure or ground state is in some doubt; see the notes after the results.", "values": {"band_gap_eV": 0.65, "gap_type": "indirect", "valence_top_at": "zone-boundary point k = (0, 1, 0)", "conduction_bottom_at": "zone-boundary point k = (0, 0, 0.5)", "least_direct_gap_eV": 0.91, "least_direct_gap_at": "near k = (0.1, 0.01, −0.48)", "band_gap_with_spin_orbit_eV": null}, "structure": {"cell": {"a": 6.586, "b": 11.421, "c": 7.888, "beta": 104.95}, "sites": [["Tl", "4g", 0, 0.1573, 0], ["Cr", "4h", 0, 0.3321, 0.5], ["Te", "2c", 0, 0, 0.5], ["Se", "4i", 0.3033, 0, 0.3098], ["Se", "8j", 0.2392, 0.1776, 0.6909]], "relaxed_in": "r²SCAN+rVV10", "starting_structure": "a calculated one from the Alexandria database"}, "ground_state": {"method": "r²SCAN+rVV10", "program": "dft", "energy_above_hull_meV_per_atom": 14, "band_gap_eV": 0.24, "band_gap_with_spin_orbit_eV": 0.15, "magnetic_order": "ferromagnetic"}, "notes_on_the_results": {"notes": ["Both edges belong to the majority spin.", "The remaining notes are on the crystal's structure and ground state.", "The gap depends on the magnetic order: on the k-points of the final runs in r²SCAN+rVV10, an order with opposed spins at +4.7 meV per Cr has a gap about 0.5 eV wider than the given order's.", "Calculated moments can open a gap as narrow as this crystal's in one that is really a metal, as r²SCAN's do in TaSe₂, though a real gap may also be wider."]}, "run_times": {"this_property": ["HSE06 single point with band energies, 5 runs (11 atoms, 30 k-points, spin-polarised): from 36 s (bands at 15 k-points) to 76 s (bands at 11 k-points) on 16 vCPUs, summing to 4.5 min.", "PBEsol+U single point, 6 runs (11 atoms, 12 k-points, spin-polarised): 11 to 16 s each on 4 vCPUs (Intel Xeon), summing to 79 s.", "PBEsol+U search for the lowest filling of the orbitals (11 atoms, 12 k-points, spin-polarised, light settings): 10 s on 4 vCPUs (Intel Xeon).", "Together these used 78 vCPU-minutes."]}}